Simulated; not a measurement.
{"material": "amorphous Ge₁₈Sn₁₀Se₇₂", "family": "selector and phase-change alloys", "design": {"base": "Se", "second": "Sn", "second_percent": 10, "third": "Ge", "third_percent": 18, "fourth": null, "fourth_percent": 0}, "nominal_atomic_percent": {"Ge": 18.0, "Se": 72.0, "Sn": 10.0}, "method": "One cell of this glass, which learned potentials quenched from the melt and DFT then relaxed. One cell's values scatter about the glass's. The melts were cooled under a load, which was chosen to bring six trial glasses near their measured densities. So fast a quench leaves more disorder than a real glass has, and the composition may really crystallise or unmix. VASP then calculated the cells in r²SCAN+rVV10 at one k-point, without spin. A cell counts as relaxed if no force is over 0.15 eV/Å. A learned potential proposes how the ions follow a strain or a field, and directions in which it slides are pinned. That can leave one cell's modulus a fifth too high. The moduli are Voigt's averages, an upper bound. Neighbours are counted within 0.4 Å of the sum of their covalent radii but not across four-membered rings, and their means are over the atoms. The mean bond length averages each kind of bond's median. The formation energy is from the elements' crystals and molecules, whose runs had their own cutoff and k-meshes, with no correction. The electrons' responses are plain r²SCAN's. The spectrum is of independent electrons on a finer mesh, with the empty bands raised by HSE06's shift. Tauc's line is fitted where α is 100,000 to 400,000 per cm. The index is at 1550 nm, from that spectrum alone. The index leaves out the defects' absorption, below the Tauc gap or under 0.25 eV in r²SCAN. A nearly gapless cell's index can be a fifth from the others'.", "check_against_measurements": {"summary": "Against measurements on chalcogenide films and glasses, this method's mean error, and its root-mean-square error in a change, were: density 3% low and 4% (32 cases, and 1 with no value); Young's modulus 14% low and 20% (32 cases); index 7% high and 11% (18 cases); dielectric constant κ 4% high and 24% (8 cases, and 2 with no value); Tauc gap 22% low and 29% (27 cases). Over amorphous materials of all sorts, they were 1% high and 2% for 50 bond lengths, and 1% high and 13% for 53 coordination numbers. Between like materials the Tauc gap did no better than predicting no change. There were too few cases to judge dielectric constant κ. No formation energy or thermal conductivity was compared.", "properties": {"density": {"bar": "met", "least_change_taken_as_resolved": "10%"}, "Young's modulus": {"bar": "missed, with an error in a change of 20%, against a bar of 13% and 44% for predicting no change", "least_change_taken_as_resolved": "22%"}, "refractive index": {"bar": "missed, with an error in a change of 11%, against a bar of 3.5% and 22% for predicting no change", "least_change_taken_as_resolved": "13%"}, "mean bond length": {"bar": "missed, with an error in a change of 2.7% among films, against a bar of 2% and 22% for predicting no change", "least_change_taken_as_resolved": "4%"}, "mean coordination number": {"bar": "missed, with an error in a change of 13% (15% among films), against a bar of 10% and 69% for predicting no change", "least_change_taken_as_resolved": "17%"}}, "failed": {"Tauc gap, between like materials": "an error in a change of 29%, against a bar of 9% and 24% for predicting no change"}}, "atoms_in_the_cell": {"Ge": 18, "Se": 72, "Sn": 10}, "density_g_per_cm3": 4.287, "youngs_modulus_gpa": 13.88, "mean_coordination": 2.6, "mean_bond_length_angstrom": 2.44, "formation_energy_ev_per_atom": -0.195, "bulk_modulus_gpa": 10.864, "shear_modulus_gpa": 5.392, "failures": [], "structure_from_the_learned_potential": {"cubic_cell_side_angstrom": 14.641, "positions_angstrom": {"Ge": [[1.983, 4.191, 9.138], [11.993, 13.571, 0.063], [2.869, 11.448, 10.541], [9.512, 0.295, 2.409], [0.164, 12.238, 12.616], [6.027, 8.391, 3.887], [7.845, 8.448, 10.698], [12.955, 5.851, 12.608], [7.712, 1.444, 13.817], [0.438, 6.613, 14.63], [8.493, 6.056, 8.232], [10.001, 7.644, 13.583], [8.513, 11.689, 9.427], [3.301, 11.575, 6.14], [7.177, 6.617, 0.849], [11.951, 3.783, 4.214], [0.565, 2.29, 4.021], [12.99, 10.413, 5.404]], "Se": [[0.207, 5.765, 8.869], [10.028, 4.347, 8.774], [2.047, 5.075, 0.79], [13.878, 14.275, 13.474], [4.875, 10.444, 7.525], [6.252, 5.745, 8.919], [9.007, 5.629, 14.357], [13.039, 11.923, 1.561], [14.541, 2.453, 6.303], [14.337, 2.978, 13.368], [0.806, 12.631, 10.37], [9.005, 11.412, 7.11], [3.07, 1.607, 1.774], [7.694, 1.54, 1.577], [8.408, 6.145, 5.789], [6.645, 14.085, 13.153], [1.666, 9.839, 6.227], [12.798, 3.669, 11.744], [9.423, 8.086, 8.94], [7.909, 8.254, 2.425], [10.145, 12.665, 13.62], [6.39, 10.648, 4.705], [4.72, 12.921, 10.493], [6.647, 14.049, 6.698], [5.497, 7.606, 14.113], [1.394, 6.198, 4.887], [8.836, 2.633, 7.767], [6.002, 4.905, 1.98], [0.388, 10.035, 4.278], [8.468, 9.243, 12.851], [5.906, 0.448, 4.737], [1.064, 2.016, 9.422], [12.503, 14.475, 10.492], [13.043, 9.84, 7.658], [2.055, 11.846, 13.99], [3.454, 4.295, 7.24], [2.471, 13.622, 7.043], [8.306, 14.025, 9.806], [0.632, 8.678, 1.124], [2.842, 0.674, 13.041], [2.923, 10.194, 12.563], [5.093, 1.867, 9.482], [12.028, 5.641, 5.691], [3.094, 4.607, 11.195], [0.173, 0.058, 3.222], [10.89, 8.772, 0.856], [3.79, 8.322, 3.077], [11.926, 1.63, 5.345], [10.537, 11.042, 10.478], [9.684, 0.762, 4.794], [2.875, 2.794, 3.802], [9.762, 1.925, 12.742], [6.655, 10.433, 10.23], [6.077, 6.661, 5.589], [8.86, 12.62, 2.415], [6.17, 3.121, 13.159], [3.013, 6.506, 6.552], [4.473, 11.837, 4.054], [6.604, 6.48, 11.122], [12.308, 12.723, 5.219], [11.306, 7.232, 11.672], [3.225, 9.646, 9.016], [2.386, 14.164, 2.61], [12.89, 5.77, 0.334], [12.052, 14.177, 8.216], [9.92, 4.088, 3.108], [11.663, 0.76, 1.529], [13.373, 10.374, 12.343], [13.847, 3.811, 2.778], [11.24, 9.31, 4.198], [0.416, 6.872, 12.286], [6.014, 2.779, 4.957]], "Sn": [[4.108, 6.491, 1.309], [1.69, 2.56, 11.834], [11.004, 11.661, 3.303], [4.623, 14.274, 8.307], [8.548, 3.293, 5.222], [14.373, 5.075, 6.472], [11.348, 11.701, 8.125], [5.109, 1.111, 11.951], [13.143, 9.69, 0.12], [10.141, 14.299, 11.583]]}}, "structure_relaxed_by_dft": {"cubic_cell_side_angstrom": 14.688, "positions_angstrom": {"Ge": [[1.866, 4.114, 9.231], [11.87, 13.701, 0.022], [2.692, 11.512, 10.525], [9.416, 0.409, 2.258], [14.593, 12.124, 12.636], [6.294, 8.365, 4.077], [7.871, 8.372, 10.877], [13.228, 6.096, 12.871], [7.534, 1.471, 13.761], [1.206, 6.593, 14.402], [8.576, 5.85, 8.514], [10.177, 7.729, 13.768], [8.573, 11.538, 9.453], [3.332, 11.538, 6.026], [7.419, 6.652, 1.037], [11.886, 3.883, 4.205], [0.463, 2.359, 3.938], [13.046, 10.732, 5.311]], "Se": [[0.127, 5.742, 8.898], [10.123, 4.086, 8.837], [2.655, 4.835, 0.325], [13.751, 14.275, 13.407], [4.699, 10.311, 7.544], [6.351, 5.521, 9.216], [9.185, 5.678, 14.477], [12.868, 12.186, 1.556], [14.525, 2.413, 6.257], [14.484, 3.031, 13.825], [0.609, 12.634, 10.394], [9.092, 11.24, 7.135], [2.904, 1.513, 1.634], [7.553, 1.619, 1.481], [8.524, 6.13, 6.059], [6.497, 14.138, 13.101], [1.692, 9.815, 5.762], [12.709, 3.816, 12.524], [9.496, 7.898, 9.19], [8.235, 8.173, 2.735], [10.001, 12.759, 13.645], [6.547, 10.649, 4.945], [4.649, 12.865, 10.39], [6.716, 14.167, 6.735], [5.902, 7.864, 14.352], [1.375, 6.035, 4.9], [8.801, 2.53, 7.723], [6.115, 4.985, 2.01], [0.326, 10.424, 3.982], [8.646, 9.297, 12.902], [6.006, 0.521, 4.749], [0.762, 2.032, 9.613], [12.375, 14.537, 10.49], [13.395, 10.167, 7.554], [1.86, 11.894, 13.99], [3.394, 4.176, 7.369], [2.479, 13.612, 6.885], [8.237, 13.873, 9.808], [2.182, 8.456, 0.664], [2.698, 0.533, 12.988], [2.849, 10.305, 12.568], [4.916, 1.809, 9.397], [12.022, 5.659, 5.784], [3.072, 4.456, 11.26], [14.627, 0.206, 3.023], [11.006, 8.87, 0.918], [4.078, 8.209, 3.371], [11.826, 1.696, 5.237], [10.638, 10.996, 10.499], [9.593, 0.881, 4.662], [2.784, 2.764, 3.643], [9.52, 1.956, 12.561], [6.676, 10.309, 10.224], [6.248, 6.724, 5.849], [8.758, 12.787, 2.382], [5.928, 3.104, 13.134], [2.961, 6.348, 6.622], [4.707, 11.835, 4.083], [6.59, 6.44, 11.389], [12.149, 12.971, 5.225], [11.485, 7.251, 11.845], [2.902, 9.704, 8.972], [2.125, 14.18, 2.508], [13.604, 6.485, 0.502], [11.915, 14.235, 8.207], [9.851, 4.27, 3.119], [11.46, 1.018, 1.252], [13.21, 10.27, 12.608], [13.809, 3.992, 2.796], [11.248, 9.533, 4.241], [0.628, 6.84, 12.093], [6.009, 2.847, 5.009]], "Sn": [[4.204, 6.729, 1.225], [1.532, 2.54, 12.002], [10.934, 11.85, 3.249], [4.585, 14.237, 8.233], [8.53, 3.412, 5.253], [14.363, 5.011, 6.51], [11.416, 11.712, 8.136], [4.928, 1.075, 11.879], [13.611, 9.501, 0.485], [10.034, 14.317, 11.587]]}}, "run_times": ["melt and quench on a learned NEP in LAMMPS, and an anneal on PET-MAD-S 1.6, 6 runs (100 atoms): 1,417 to 1,509 s each on 4 vCPUs (AMD EPYC).", "r²SCAN+rVV10 relaxation in VASP, 6 runs (100 atoms): 482 to 1,721 s each on 16 vCPUs (AMD EPYC).", "r²SCAN response to a field in VASP, 4 runs (100 atoms): 2,446 to 4,049 s each on 16 vCPUs (AMD EPYC, Intel Xeon).", "r²SCAN+rVV10 force constants in VASP, 4 runs (100 atoms): 535 to 815 s each on 16 vCPUs (AMD EPYC).", "r²SCAN+rVV10 elastic constants in VASP, 6 runs (100 atoms): 649 to 1,700 s each on 16 vCPUs (AMD EPYC, Intel Xeon).", "HSE06 levels in VASP, 4 runs (100 atoms): 171 to 247 s each on 16 vCPUs (AMD EPYC).", "r²SCAN optical spectrum in VASP, 4 runs (100 atoms): 463 to 686 s each on 16 vCPUs (AMD EPYC, Intel Xeon)."]}